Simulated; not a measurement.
{"formula": "MgMoO4", "space_group": "C2/m", "property": "relaxed structure and ground state", "method": {"name": "vdW-DF3-opt2", "program": "VASP 6.6.1", "in_general": "The crystal is relaxed with density functional theory in VASP, a plane-wave PAW code, using vdW-DF3-opt2, a nonlocal van der Waals functional, with spin. DFT starts from a learned potential's guess (PET-MAD or PET-OMat) where that lies near the starting structure, and from the starting structure too where the guess goes far. A few collinear magnetic orders are tried wherever a moment survives, and the relaxation keeps the starting symmetry unless such an order lowers it. All this is at 0 K, for perfectly ordered crystals, without zero-point energy, spin–orbit coupling or a Hubbard U. VASP gives the energies, forces and stresses, and our own optimiser moves the atoms and the cell, with the stress corrected for the finite cutoff."}, "values": {"volume_Å3_per_atom": 13.5, "density_g_per_cm3": 3.78, "formation_energy_eV_per_atom": -2.47, "band_gap_eV": 3.64, "least_direct_gap_eV": 3.67, "magnetic_order": "none"}, "structure": {"cell": {"a": 10.315, "b": 9.307, "c": 7.059, "beta": 107.02}, "sites": [["Mg", "4g", 0, 0.1791, 0], ["Mg", "4i", 0.2014, 0, 0.3577], ["Mo", "4h", 0, 0.2496, 0.5], ["Mo", "4i", 0.27, 0, 0.905], ["O", "4i", 0.1403, 0, 0.0387], ["O", "4i", 0.1995, 0, 0.6449], ["O", "8j", 0.0422, 0.1524, 0.3036], ["O", "8j", 0.1342, 0.3436, 0.0276], ["O", "8j", 0.1421, 0.3556, 0.6095]], "relaxed_in": "vdW-DF3-opt2", "starting_structure": "a measured one from the Crystallography Open Database", "before_relaxation": {"space_group": "C2/m", "cell": {"a": 10.157, "b": 9.246, "c": 7.03, "beta": 105.9}, "sites": [["Mg", "4g", 0, 0.1766, 0], ["Mg", "4i", 0.1986, 0, 0.3593], ["Mo", "4h", 0, 0.2534, 0.5], ["Mo", "4i", 0.2712, 0, 0.9047], ["O", "4i", 0.1393, 0, 0.0383], ["O", "4i", 0.2003, 0, 0.6318], ["O", "8j", 0.0387, 0.1513, 0.3036], ["O", "8j", 0.1309, 0.3482, 0.0225], ["O", "8j", 0.1342, 0.3573, 0.6113]]}}, "measured": ["Measured at 293 K: a = 10.157 Å, b = 9.246 Å, c = 7.030 Å and β = 105.90° (Gemmi et al., Journal of Applied Crystallography, 2015; COD 2300504). The relaxed volume is 2.1% larger. In the measured cell, the relaxed fractional coordinates put every atom within 0.10 Å of its measured place."], "notes_on_the_results": {"notes": ["Relaxed MgMoO₄: space group C2/m, 24 atoms in the primitive cell, 13.50 Å³ per atom, 3.78 g/cm³", "Neighbours: Mg1 and Mg2 have 6 O at 2.03 to 2.17 Å [MgO₆ octahedron, angles 80 to 99°]. Mo1 and Mo2 have 4 O at 1.75 to 1.85 Å [MoO₄ tetrahedron, angles 105 to 120°]. O1 has 1 Mo at 1.85 Å and 3 Mg (1 at 2.15 and 2 at 2.17 Å). O2, O4 and O5 have 1 Mo at 1.75 to 1.77 Å and 1 Mg at 2.03 to 2.06 Å. O3 has 1 Mo at 1.81 Å and 2 Mg at 2.07 and 2.12 Å. The shortest Mg–Mg distance is 3.22 Å and Mg–Mo 3.46 Å.", "Formation energy: −2.470 eV per atom, from hcp Mg (space group P6_3/mmc), bcc Mo (space group Im-3m) and O₂ molecules.", "Magnetism: no moments survive from a start with parallel spins.", "Band gap (vdW-DF3-opt2): 3.64 eV, indirect, from the zone-boundary point k = (1, 0, 0) to Γ. The least direct gap is 3.67 eV, at Γ. Here k is in the reciprocal axes of the conventional cell."]}, "run_times": {"this_calculation": ["VASP, vdW-DF3-opt2 single point, 2 runs (24 atoms): 1.8 min (18 k-points, spin-polarised, light settings) and 2.9 min (75 k-points) on 32 vCPUs (AMD EPYC).", "The learned potential PET-OMat, finite-difference Hessian to precondition DFT's relaxation (24 atoms): 13 s on 4 vCPUs (AMD EPYC).", "VASP, vdW-DF3-opt2 relaxation (24 atoms, 18 k-points, 5 steps): 4.5 min on 32 vCPUs (AMD EPYC).", "VASP, vdW-DF3-opt2 single point with band energies (24 atoms, 36 k-points, bands at 131 k-points): 7.1 min on 32 vCPUs (AMD EPYC).", "Together these used 8.7 vCPU-hours."]}}